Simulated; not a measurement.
{"formula": "Rb2NbF6", "space_group": "P-3m1", "property": "surface energy and band edges", "of": {"face": "(0 0 0 1)", "termination": "Rb, with 3 F at 0.36 Å beneath it as cut"}, "method": {"name": "r²SCAN on a slab, with HSE06 for the band edges that are marked so", "program": "dft", "known_error": "Magnets with a gap are untested, and on ten faces of other crystals ionisation energies were on average 0.8 eV too low in r²SCAN and 0.4 eV off in HSE06, and up to 1.7 and 1.1 too low."}, "notes": ["The slab was started in the crystal's magnetic order, and no other was tried at the face.", "The moments are sizes, for each element's outermost atoms, however deep those lie. Each is within a sphere whose radius is about 0.4 of its atom's shortest bond, so a change in that bond at the face changes the value by that alone.", "The cut breaks 18.3 Rb–F (2.89 Å) bonds per nm², for the two new faces together.", "The slab's atoms weren't shaken in DFT, so any distortion that orders the orbitals at the face may have been missed. In our tests with a U on six faces whose ions have a choice of orbitals, shaking lowered two surface energies, by 12 and 23%.", "The slab is bare and stoichiometric. A learned potential (PET-OMat) chose its cut and starting positions, from which r²SCAN relaxed it, with its middle held. A reconstruction may have been missed.", "The remaining notes are on the crystal's structure and ground state.", "r²SCAN can choose the wrong magnetic order, or give one to a crystal that really has none."], "caution": "The crystal's structure or ground state is in some doubt; see the notes after the results.", "values": {"surface_energy_J_per_m2": 0.2, "ionisation_energy_eV": 2.95, "electron_affinity_eV": 2.06, "ionisation_energy_hse06_eV": 3.99, "electron_affinity_hse06_eV": 1.6, "gap_at_face_eV": 0.89, "tensile_surface_stress_averaged_over_directions_N_per_m": 0.0, "outer_atoms_move_out_from_slab_middle_A": {"Rb": -0.16}, "moment_within_spheres_of_topmost_atoms_μB": {"Nb": 0.48}, "their_moment_within_spheres_in_the_crystal_μB": {"Nb": 0.48}}, "structure": {"cell": {"a": 6.148, "c": 4.616}, "sites": [["Rb", "2d", "1/3", "2/3", 0.297], ["Nb", "1a", 0, 0, 0], ["F", "6i", 0.1605, 0.8395, 0.7807]], "relaxed_in": "r²SCAN", "starting_structure": "a measured one from the Crystallography Open Database", "slab": {"atoms": 54, "thickness_A": 27.7, "surface_cell": {"a": 6.15, "b": 6.15, "gamma": 120.0}}}, "ground_state": {"method": "r²SCAN", "program": "dft", "energy_above_hull_meV_per_atom": 0, "magnetic_order": "antiferromagnetic"}, "notes_on_the_results": {"notes": ["The remaining notes are on the crystal's structure and ground state.", "Learned potentials relaxed some other structures of this formula and put them higher, and DFT didn't calculate them, so one may still be lower.", "Without a U, the gap in r²SCAN of a compound with moments on an open d shell can be several times too narrow."]}, "run_times": {"this_property": ["The learned potential PET-OMat, first guess at the structure, which DFT may not use (18 atoms): 11 s on 4 vCPUs (AMD EPYC).", "The learned potential PET-OMat, screening and relaxations of candidate slabs, 4 runs: from 1.7 min (at most 96 atoms, 1 face) to 6.3 min (at most 96 atoms, 10 faces) on 16 vCPUs (AMD EPYC), summing to 14 min.", "r²SCAN relaxation in a fixed cell, 6 runs (spin-polarised, cell with vacuum): from 28 s (36 atoms, 16 k-points, 5 steps) to 2.1 min (90 atoms, 8 k-points, 5 steps) on 16 vCPUs (AMD EPYC), summing to 6.1 min.", "r²SCAN single point, 9 runs (spin-polarised): from 16 s (18 atoms, 140 k-points) to 82 s (90 atoms, 10 k-points, cell with vacuum) on 16 vCPUs (AMD EPYC), summing to 6.0 min.", "r²SCAN single point, 3 runs (spin-polarised): from 16 s (18 atoms, 100 k-points) to 52 s (36 atoms, 9 k-points, cell with vacuum) on 4 vCPUs (AMD EPYC), summing to 95 s.", "r²SCAN single point with band energies, 3 runs (spin-polarised, cell with vacuum): from 55 s (54 atoms, 25 k-points, bands at 7 k-points) to 2.7 min (90 atoms, 10 k-points, bands at 14 k-points) on 16 vCPUs (AMD EPYC), summing to 4.7 min.", "r²SCAN single point with band energies, 2 runs (18 atoms, bands at 1 k-point, spin-polarised): 5 s (36 k-points) and 7 s (72 k-points) on 4 vCPUs (AMD EPYC).", "HSE06 single point with band energies (18 atoms, 36 k-points, bands at 3 k-points, spin-polarised): 44 s on 16 vCPUs (AMD EPYC).", "HSE06 single point, 3 runs (spin-polarised, cell with vacuum): from 1.8 min (36 atoms, 9 k-points) to 7.0 min (54 atoms, 6 k-points) on 16 vCPUs (AMD EPYC), summing to 12 min.", "Together these used 12 vCPU-hours.", "These runs were for 3 cuts of its faces together."]}}